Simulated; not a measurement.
{"formula": "C15H12S4", "space_group": "P2_12_12", "property": "orbital make-up of the electronic states", "method": {"name": "r²SCAN+rVV10, with Löwdin's projections of the states", "program": "our DFT code", "known_error": "In our tests on 61 crystals, our DFT code and VASP agreed within 0.05 eV on a centre and 1 point on a share nine times in ten, but another choice of orbitals often changes a share by 10 to 60% of itself, and typically moves a centre by 0.1 eV, or by 0.3 for an early metal's d and 0.7 for a metal's p."}, "notes": ["Our DFT code projects the states on free atoms' orbitals, made orthogonal by Löwdin's method, and our own script averages over energy, so counts and shares are approximate.", "A shell's centre is the mean energy of the middle 80% of its filled states, over all its element's atoms, and its marks are the means around their 10% and 90% points. Its count includes its share of the bonds, so a formally empty shell has one too.", "Energies are from the valence-band top, and states are counted down to −12 eV, or −17 for C 2p and S 3p. A shell may have gaps between its marks, so its centre is a mean and needn't be a level. Weight in a distant band can pull a mark far out, and the centre too.", "The shares of the highest filled and the lowest empty state are means over any states that are degenerate with them. Those within 0.3 eV can differ, since a flatter band nearby can outweigh that state.", "The rest of the states lies in shells that aren't named, such as most elements' outer s, or in no orbital, as between the atoms."], "caution": "The crystal's structure or ground state is in some doubt; see the notes after the results.", "values": {"filled_shells": {"C 2p": {"electrons_per_atom": 3.1, "centre_eV": null, "lower_mark_eV": null, "upper_mark_eV": -1.6}, "H 1s": {"electrons_per_atom": 0.7, "centre_eV": -6.05, "lower_mark_eV": -9.9, "upper_mark_eV": -3.3}, "S 3p": {"electrons_per_atom": 4.1, "centre_eV": -2.66, "lower_mark_eV": -7.4, "upper_mark_eV": -0.3}}, "shares_within_0.3_eV_of_the_valence_band_top_percent": {"S 3p": 92, "C 2p": 6, "the rest": 2}, "shares_within_0.3_eV_of_the_conduction_band_bottom_percent": {"C 2p": 61, "S 3p": 33, "H 1s": 1, "the rest": 5}, "shares_of_the_highest_filled_state_percent": {"S 3p": 94, "C 2p": 4, "the rest": 2}, "shares_of_the_lowest_empty_state_percent": {"C 2p": 64, "S 3p": 28, "H 1s": 2, "the rest": 6}}, "structure": {"cell": {"a": 11.495, "b": 14.403, "c": 4.105}, "sites": [["C", "2a", 0, 0, 0.1852], ["C", "4c", -0.0002, 0.2819, 0.7471], ["C", "4c", -0.0015, 0.3643, 0.9212], ["C", "4c", 0.1055, 0.1404, 0.5429], ["C", "4c", 0.1025, 0.2297, 0.7181], ["C", "4c", 0.0997, 0.3969, 0.0672], ["C", "4c", 0.2042, 0.2643, 0.8632], ["C", "4c", 0.2028, 0.3472, 0.0343], ["H", "4c", 0.0824, 0.5976, 0.9431], ["H", "4c", 0.0802, 0.7407, 0.632], ["H", "4c", 0.0771, 0.0119, 0.036], ["H", "4c", 0.0987, 0.4604, 0.2091], ["H", "4c", 0.2183, 0.8729, 0.8527], ["H", "4c", 0.2163, 0.7245, 0.1586], ["S", "4c", 0.0316, 0.8966, 0.4123], ["S", "4c", 0.2246, 0.0786, 0.4847]], "relaxed_in": "r²SCAN+rVV10", "starting_structure": "a measured one from the Crystallography Open Database"}, "ground_state": {"method": "r²SCAN+rVV10", "program": "our DFT code", "energy_above_hull_meV_per_atom": 175, "magnetic_order": "none"}, "notes_on_the_results": {"notes": ["Part of C 2p lies far down, among the s bands, which pull its lower mark down to −11.9 eV, and can pull its centre too, which comes out at −5.63 eV, so neither is given as a value.", "The remaining notes are on the crystal's structure and ground state.", "Its volume ends 6% smaller than in the measured structure from which it began. The calculation leaves out thermal and zero-point expansion.", "In our tests on crystals of molecules, so narrow a gap in r²SCAN+rVV10 was typically 25 to 40% narrower than HSE06's, which may itself be too narrow."]}, "run_times": {"this_property": ["Our DFT code, r²SCAN+rVV10 single point with density of states (62 atoms, 54 k-points, 280-point k-mesh for the density of states): 2.6 min on 16 vCPUs (Intel Xeon)."]}}